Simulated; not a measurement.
{"formula": "KAg(NO3)2", "space_group": "C2/c", "property": "effective masses", "method": {"name": "r²SCAN without spin–orbit coupling or phonons, as the bare bands' conductivity masses, averaged over each edge's carriers at 300 K", "program": "The DFT code and BoltzTraP2 26.3.1", "known_error": "We have no test on bands as narrow as its holes', whose masses depend strongly on the functional, and whose real carriers often hop as small polarons, while in our tests the electrons' masses of 12 semiconductors were 8% off HSE06's."}, "notes": ["A carrier's mass is the harmonic mean over directions.", "The distance to the next band is the least at one k-point, among the states within 0.1 eV of the edge.", "Coordinates of k are in the reciprocal axes of the conventional cell.", "The remaining notes are on the crystal's structure and ground state.", "r²SCAN puts Cu's and Ag's filled d levels too high, so such a compound's gap is typically 0.8 to 1.5 eV too narrow, and can close."], "values": {"electron_mass_mₑ": 1.7, "electron_masses_by_direction_mₑ": {"at 17° from the normal to the bc plane": 1.1, "along b": 1.7, "at 17° from c": 4.8}, "electron_density_of_states_mass_mₑ": 2.0, "effective_density_of_conduction_states_at_300_K_per_cm3": 7.1e+19, "conduction_bottom_at": "zone-boundary point k = (0, 1, 0)", "distance_to_the_next_conduction_band_eV": 0.64, "hole_mass_mₑ": 17, "hole_masses_by_direction_mₑ": {"at 17° from [101]": 9.6, "along b": 18, "at 3° from [10−1]": 49}, "hole_density_of_states_mass_mₑ": 18, "effective_density_of_valence_states_at_300_K_per_cm3": 2e+21, "valence_top_at": "Γ", "distance_to_the_next_valence_band_eV": 0.0}, "structure": {"cell": {"a": 9.234, "b": 10.049, "c": 6.562, "beta": 107.23}, "sites": [["K", "4e", 0, 0.1105, 0.25], ["Ag", "4e", 0, 0.6387, 0.25], ["N", "8f", 0.2324, 0.3953, 0.1952], ["O", "8f", 0.136, 0.3089, 0.1068], ["O", "8f", 0.1428, 0.1396, 0.6789], ["O", "8f", 0.2051, 0.4836, 0.6549]], "relaxed_in": "r²SCAN", "starting_structure": "a calculated one from the Alexandria database"}, "ground_state": {"method": "r²SCAN", "program": "dft", "energy_above_hull_meV_per_atom": 23, "magnetic_order": "none"}, "notes_on_the_results": {"notes": ["The remaining notes are on the crystal's structure and ground state.", "The crystal lies 23 meV per atom above another structure of this formula, a measured one (COD 1509419) in space group P2_1/c."]}, "run_times": {"this_property": ["r²SCAN single point with band energies, 5 runs (20 atoms, 40 k-points): from 10 s (bands at 64 k-points) to 25 s (bands at 320 k-points) on 16 vCPUs (Intel Xeon), summing to 89 s.", "BoltzTraP2, band interpolation and Boltzmann transport (20 atoms, 6 bands, 502 irreducible k-points): 7 s on 4 vCPUs (AMD EPYC).", "Together these used 24 vCPU-minutes."]}}